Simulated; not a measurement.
{"material": "amorphous SiO₂/largely crystalline HfO₂ with an oxide layer of 50% Dy and 50% W", "family": "dipole layers between amorphous silica and largely crystalline hafnia", "design": {"dopant": "Dy", "codopant": "W", "share": 50}, "added_cations_1e14_per_cm2": {"Dy": 3.63, "W": 3.63}, "method": "Learned potentials made this structure. NEP89 quenched the two films, and PET-MAD relaxed them, and then, with every mass set to 25 u, melted the middle of the stack at 5000 K, held it at 3200 K for 4.5 ps, cooled it to 1400 K in 9 ps and then to 100 K, and relaxed it. r²SCAN in our DFT code at 500 eV (PAW, Γ point, dipole correction) then relaxed it for up to 12 steps, towards 0.12 eV/Å. Atoms tagged 0 stayed where the potentials put them, and those tagged 2 moved as one body. The undoped stacks' and crystalline oxides' values were calculated beforehand in our DFT code, with the same PAW files. A threshold shift is the vacuum step of a blank, which is the same stack with a layer of HfO₂, less this stack's. The learned potential is poor for open 4f shells, so it melted Y in place of Dy, and only the DFT relaxation tells the two apart. There Dy is trivalent, with its 4f electrons held in the core, so their levels are left out of the gap.", "check_against_measurements": "This method missed its check: for six elements, differences between mean shifts were 0.32 V off, where 0.25 was allowed and predicting no change gives 0.44. That supports a large change's direction, and not its size. The other quantities are unchecked. Measured with Dy alone, in other stacks: about −0.25 V from a 1 nm cap, of which an unknown share reached the interface (Van Elshocht et al., Journal of Vacuum Science and Technology B 27, 209, 2009). No measured shift was compared for W.", "limits": "There is no silicon channel, gate metal or fixed charge, and the layer was put at the interface by hand. The potentials have no explicit long-range electrostatics. PET-MAD's energies favour large dipoles more than r²SCAN's do, so it probably exaggerates differences between layers. The slab's free faces can set its gap. The melt's height is fixed by an assumed volume for each oxide, which the added thickness mostly repeats.", "note": "This is one small glass. Its step scatters from glass to glass by 0.6 to 1.2 V, depending on the layer, so only the mean of many is a prediction. A state's shares are as our DFT code divides it among the atoms, and another division would give other shares.", "caution": "Some of these results are doubtful; see the notes after them.", "zero_of_the_shifts": "The blank only adds HfO₂ to HfO₂, which should shift nothing, yet its vacuum step lies 0.26 ± 0.05 V from that of the stack with no layer, for an unknown cause. So the zero of these shifts is unsure by about that much, and those from the blank were mostly more negative than the measured ones.", "threshold_shift_of_all_cells_V": {"mean": -0.297, "standard_error": 0.073, "cells": 128, "mean_from_the_stack_with_no_layer": -0.032}, "r2SCAN": {"vacuum_step_hafnia_less_silica_eV": -0.735, "slab_gap_eV": 3.424, "highest_filled_state_shares": {"Si": 0.0, "O": 0.95, "Hf": 0.04, "W": 0.0, "Dy": 0.0}, "lowest_empty_state_shares": {"Si": 0.01, "O": 0.38, "Hf": 0.05, "W": 0.56, "Dy": 0.01}, "threshold_shift_V": -0.684, "largest_force_left_eV_per_angstrom": 0.086, "dopants": {"Dy": {"effective_coordination_number": 5.54, "oxygen_bond_angstrom": 2.283, "share_of_its_oxygens_on_Si": 0.38, "share_of_its_oxygens_on_Hf": 0.29}, "W": {"effective_coordination_number": 4.53, "oxygen_bond_angstrom": 1.827, "share_of_its_oxygens_on_Si": 0.05, "share_of_its_oxygens_on_Hf": 0.53}}, "Si_O_Si_bridges": 45, "oxygens_on_one_Si": 6, "O_O_bonds": 0}, "structure_from_the_learned_potentials": {"cell_angstrom": [10.5, 10.5, 30.0], "elements": "Si O O Si Si Si Si O O Si Si O Si O O O O O O Si O O Si O O O O Si O Si O Si O O O O O O Si O O O Si O Si O Si Si O Si O Si Si O O Si O O O O O O O Si O Si O O O O O O O O O Hf Hf Hf O O O Hf O Hf O Hf O Hf Hf Hf O O O Hf O O Hf Hf O O Hf Hf O O O Hf O O Hf O O Hf O O O O O Hf Hf O O Hf O O Hf O O Hf Hf O O O O O O O O O O O Hf O O O W W W O O O O O O O O O Dy O O O Dy Dy O O O O W O O Dy", "tags": "00011000001101010111011001100101111101110100111110001101111001001010101012121222221222212211211211212121112211121121212211221222211121121121112211111111111111111111111111", "positions_angstrom": [[0.76, 0.581, 5.927], [4.452, 4.374, 8.093], [8.65, 3.185, 6.816], [3.728, 3.528, 12.227], [10.0, 5.167, 10.348], [4.683, 7.5, 6.627], [5.706, 1.906, 6.02], [0.191, 9.733, 6.634], [2.17, 0.05, 5.275], [8.631, 1.666, 6.227], [6.183, 6.96, 10.626], [4.604, 7.048, 10.332], [9.533, 9.768, 7.776], [6.906, 4.71, 17.069], [4.379, 6.017, 6.014], [0.737, 4.434, 11.109], [1.183, 1.844, 6.852], [1.553, 0.46, 10.919], [8.837, 5.299, 11.458], [8.074, 1.552, 12.065], [5.341, 3.475, 5.755], [5.725, 10.194, 9.423], [7.538, 4.65, 12.187], [3.704, 10.429, 7.53], [3.813, 7.754, 7.983], [4.277, 10.204, 11.634], [10.424, 6.712, 9.998], [9.352, 4.511, 7.42], [2.787, 3.875, 6.116], [1.188, 5.11, 12.552], [4.206, 8.718, 5.636], [7.925, 1.667, 15.192], [10.247, 10.047, 9.192], [8.302, 0.301, 15.904], [8.402, 1.513, 13.623], [6.705, 0.576, 11.818], [7.197, 1.58, 5.477], [6.442, 8.455, 11.311], [3.258, 4.294, 9.217], [6.374, 5.648, 11.554], [8.646, 0.603, 7.47], [3.893, 3.877, 10.643], [1.56, 3.396, 7.064], [2.054, 3.38, 8.609], [3.302, 7.214, 9.411], [2.667, 4.532, 12.875], [0.866, 7.627, 10.974], [3.112, 0.8, 11.06], [2.177, 8.149, 10.115], [7.62, 7.162, 7.775], [9.89, 1.242, 5.234], [4.726, 0.668, 8.56], [5.825, 9.921, 11.024], [3.24, 1.923, 12.232], [8.622, 8.436, 7.772], [0.024, 10.386, 10.74], [7.107, 6.853, 9.292], [3.753, 1.328, 9.675], [7.505, 4.809, 13.791], [9.582, 4.357, 9.016], [0.354, 4.46, 6.785], [0.058, 8.946, 11.492], [4.675, 0.869, 5.3], [4.265, 4.461, 6.469], [9.35, 0.905, 11.264], [3.661, 10.243, 5.905], [2.606, 5.77, 9.287], [8.454, 5.859, 7.191], [1.321, 6.722, 12.23], [5.608, 1.663, 7.637], [7.585, 3.058, 11.666], [6.298, 7.531, 6.888], [1.926, 7.064, 18.287], [6.585, 1.607, 24.764], [7.642, 8.671, 20.969], [5.147, 1.606, 23.238], [3.484, 10.325, 20.654], [10.402, 5.101, 23.234], [6.259, 10.355, 22.951], [9.03, 5.1, 24.702], [3.733, 6.861, 22.758], [10.397, 1.605, 23.235], [10.217, 1.619, 21.043], [5.145, 8.607, 23.244], [3.731, 10.359, 22.755], [7.732, 10.354, 24.336], [8.992, 3.346, 22.75], [3.56, 6.82, 20.694], [7.735, 6.854, 24.336], [7.736, 3.351, 24.334], [3.36, 3.359, 15.842], [2.378, 8.455, 20.711], [3.774, 8.611, 24.716], [2.555, 5.043, 17.936], [7.193, 6.67, 19.502], [8.985, 6.856, 22.751], [6.159, 8.517, 19.526], [8.752, 10.374, 20.584], [1.333, 8.606, 24.763], [9.79, 5.14, 21.048], [2.482, 6.856, 24.34], [8.976, 3.263, 20.665], [6.268, 3.354, 22.943], [2.13, 10.344, 19.106], [0.647, 8.942, 17.132], [3.644, 3.314, 20.574], [1.019, 3.353, 22.943], [6.591, 5.102, 24.764], [1.029, 1.552, 19.196], [4.926, 10.173, 19.279], [4.744, 6.991, 19.132], [2.484, 3.354, 24.337], [7.632, 1.639, 20.581], [2.379, 1.687, 20.764], [1.012, 6.856, 22.95], [4.898, 8.562, 21.18], [1.01, 10.357, 22.949], [8.88, 7.004, 20.562], [2.48, 10.357, 24.34], [9.026, 8.606, 24.706], [7.971, 7.711, 15.388], [6.063, 1.389, 19.171], [3.775, 1.606, 24.712], [3.74, 3.352, 22.754], [5.868, 5.204, 18.886], [6.26, 6.857, 22.952], [1.339, 5.103, 24.763], [10.396, 8.606, 23.236], [5.151, 5.103, 23.239], [9.603, 7.689, 18.84], [5.192, 3.296, 19.281], [10.221, 8.652, 21.084], [8.982, 10.356, 22.749], [2.591, 5.136, 20.09], [4.884, 1.534, 21.066], [6.586, 8.605, 24.766], [2.434, 3.1, 18.628], [3.347, 0.726, 15.125], [1.333, 1.609, 24.764], [7.455, 10.104, 18.921], [0.912, 8.667, 19.24], [4.949, 5.127, 21.094], [3.779, 5.105, 24.708], [9.025, 1.6, 24.709], [8.458, 3.645, 17.612], [6.226, 8.079, 15.506], [1.458, 7.463, 16.254], [4.973, 3.385, 13.226], [7.335, 2.139, 17.783], [1.632, 5.578, 16.275], [10.078, 10.435, 19.021], [4.481, 1.418, 17.572], [4.416, 5.136, 17.403], [8.742, 2.979, 15.822], [6.169, 8.435, 17.26], [5.413, 6.581, 15.035], [9.283, 5.584, 15.004], [7.737, 4.193, 19.374], [5.769, 9.47, 14.469], [0.128, 7.376, 15.059], [8.918, 9.331, 17.245], [5.453, 4.333, 15.333], [2.877, 8.07, 15.512], [9.863, 2.929, 18.786], [1.368, 1.416, 17.084], [0.17, 4.768, 13.698], [3.069, 1.754, 16.564], [6.338, 2.091, 15.122], [9.493, 5.056, 17.128], [5.004, 1.007, 13.783]]}, "structure_after_r2SCAN": {"cell_angstrom": [10.5, 10.5, 30.0], "elements": "Si O O Si Si Si Si O O Si Si O Si O O O O O O Si O O Si O O O O Si O Si O Si O O O O O O Si O O O Si O Si O Si Si O Si O Si Si O O Si O O O O O O O Si O Si O O O O O O O O O Hf Hf Hf O O O Hf O Hf O Hf O Hf Hf Hf O O O Hf O O Hf Hf O O Hf Hf O O O Hf O O Hf O O Hf O O O O O Hf Hf O O Hf O O Hf O O Hf Hf O O O O O O O O O O O Hf O O O W W W O O O O O O O O O Dy O O O Dy Dy O O O O W O O Dy", "tags": "00011000001101010111011001100101111101110100111110001101111001001010101012121222221222212211211211212121112211121121212211221222211121121121112211111111111111111111111111", "positions_angstrom": [[0.76, 0.581, 5.927], [4.452, 4.374, 8.093], [8.65, 3.185, 6.816], [3.775, 3.537, 12.196], [10.033, 5.178, 10.331], [4.683, 7.5, 6.627], [5.706, 1.906, 6.02], [0.191, 9.733, 6.634], [2.17, 0.05, 5.275], [8.631, 1.666, 6.227], [6.188, 6.959, 10.613], [4.608, 7.051, 10.333], [9.533, 9.768, 7.776], [7.255, 4.792, 16.849], [4.379, 6.017, 6.014], [0.77, 4.437, 11.079], [1.183, 1.844, 6.852], [1.588, 0.459, 10.909], [8.867, 5.327, 11.434], [8.119, 1.561, 11.953], [5.341, 3.475, 5.755], [5.719, 10.155, 9.376], [7.566, 4.642, 12.119], [3.704, 10.429, 7.53], [3.813, 7.754, 7.983], [4.318, 10.207, 11.602], [10.455, 6.722, 9.979], [9.352, 4.511, 7.42], [2.787, 3.875, 6.116], [1.233, 5.1, 12.527], [4.206, 8.718, 5.636], [8.068, 1.693, 15.09], [10.288, 10.012, 9.172], [8.462, 0.311, 15.764], [8.453, 1.501, 13.5], [6.749, 0.594, 11.703], [7.197, 1.58, 5.477], [6.471, 8.452, 11.285], [3.256, 4.3, 9.208], [6.388, 5.634, 11.513], [8.646, 0.603, 7.47], [3.918, 3.888, 10.614], [1.56, 3.396, 7.064], [2.054, 3.38, 8.609], [3.308, 7.216, 9.412], [2.713, 4.53, 12.849], [0.891, 7.631, 10.967], [3.146, 0.8, 11.061], [2.196, 8.164, 10.11], [7.62, 7.162, 7.775], [9.89, 1.242, 5.234], [4.726, 0.668, 8.56], [5.85, 9.913, 10.98], [3.294, 1.933, 12.212], [8.622, 8.436, 7.772], [0.068, 10.377, 10.713], [7.104, 6.844, 9.279], [3.774, 1.343, 9.672], [7.543, 4.792, 13.721], [9.582, 4.357, 9.016], [0.354, 4.46, 6.785], [0.084, 8.948, 11.487], [4.675, 0.869, 5.3], [4.265, 4.461, 6.469], [9.394, 0.918, 11.163], [3.661, 10.243, 5.905], [2.606, 5.778, 9.27], [8.454, 5.859, 7.191], [1.361, 6.712, 12.205], [5.608, 1.663, 7.637], [7.631, 3.068, 11.564], [6.298, 7.531, 6.888], [2.195, 7.097, 17.993], [6.881, 1.639, 24.558], [7.947, 8.698, 20.779], [5.443, 1.638, 23.032], [3.778, 10.353, 20.449], [10.698, 5.134, 23.028], [6.555, 10.387, 22.745], [9.326, 5.132, 24.496], [4.029, 6.894, 22.553], [10.693, 1.638, 23.029], [10.505, 1.65, 20.848], [5.44, 8.639, 23.038], [4.027, 10.391, 22.55], [8.028, 10.386, 24.13], [9.287, 3.378, 22.545], [3.885, 6.845, 20.489], [8.031, 6.886, 24.13], [8.032, 3.383, 24.128], [3.544, 3.451, 15.756], [2.686, 8.455, 20.46], [4.07, 8.643, 24.51], [2.846, 5.066, 17.655], [7.504, 6.702, 19.314], [9.281, 6.888, 22.545], [6.467, 8.545, 19.337], [9.043, 10.406, 20.394], [1.629, 8.638, 24.557], [10.088, 5.165, 20.847], [2.778, 6.888, 24.134], [9.252, 3.29, 20.475], [6.564, 3.386, 22.737], [2.408, 10.384, 18.926], [0.931, 9.016, 16.937], [3.938, 3.352, 20.349], [1.315, 3.386, 22.737], [6.887, 5.134, 24.558], [1.292, 1.578, 19.03], [5.22, 10.186, 19.081], [5.061, 7.033, 18.922], [2.78, 3.386, 24.131], [7.919, 1.672, 20.382], [2.678, 1.732, 20.566], [1.307, 6.888, 22.744], [5.196, 8.589, 20.977], [1.305, 10.389, 22.744], [9.191, 7.034, 20.364], [2.776, 10.389, 24.134], [9.322, 8.638, 24.5], [8.158, 7.753, 15.056], [6.34, 1.41, 18.979], [4.071, 1.638, 24.506], [4.036, 3.384, 22.549], [6.185, 5.246, 18.699], [6.556, 6.889, 22.746], [1.634, 5.135, 24.557], [10.692, 8.639, 23.03], [5.447, 5.135, 23.033], [9.906, 7.693, 18.629], [5.505, 3.336, 19.088], [10.528, 8.678, 20.869], [9.278, 10.389, 22.543], [2.928, 5.182, 19.818], [5.173, 1.559, 20.849], [6.882, 8.637, 24.56], [2.706, 3.128, 18.411], [3.522, 0.815, 15.008], [1.629, 1.641, 24.559], [7.755, 10.139, 18.735], [1.214, 8.689, 19.013], [5.26, 5.163, 20.884], [4.075, 5.137, 24.502], [9.321, 1.633, 24.503], [8.756, 3.66, 17.422], [6.444, 8.156, 15.316], [1.7, 7.532, 16.007], [5.064, 3.411, 13.134], [7.612, 2.172, 17.595], [2.063, 5.69, 15.952], [10.358, 10.451, 18.825], [4.686, 1.462, 17.45], [4.732, 5.165, 17.233], [8.969, 2.985, 15.632], [6.514, 8.484, 17.078], [5.586, 6.665, 14.919], [9.322, 5.646, 14.913], [8.038, 4.234, 19.175], [5.945, 9.556, 14.307], [0.242, 7.377, 14.977], [9.203, 9.358, 17.075], [5.661, 4.391, 15.203], [3.007, 8.234, 15.145], [10.127, 2.931, 18.6], [1.555, 1.463, 16.933], [0.203, 4.752, 13.656], [3.265, 1.828, 16.46], [6.492, 2.155, 15.045], [9.879, 5.004, 16.933], [5.166, 1.078, 13.687]]}, "notes_on_the_results": {"known_limit": "Where our DFT code holds a lanthanide's 4f shell in the core, it uses pslibrary's PAW files with an added f projector. That projector was set by agreement with VASP, so a repeat in VASP isn't wholly independent. "}, "run_times": ["melt and quench of 2 cells with the learned potential PET-MAD, 64 runs (170 atoms): 2,054 to 5,430 s each on 4 vCPUs (AMD EPYC, Intel Xeon).", "r²SCAN relaxation in our DFT code, 128 runs (170 atoms): 115 to 960 s each on 16 vCPUs (AMD EPYC, Intel Xeon).", "HSE06 single point in our DFT code, 4 runs (170 atoms): 704 to 1,156 s each on 16 vCPUs (AMD EPYC, Intel Xeon)."]}